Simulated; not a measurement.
{"formula": "Ba2PtInO6", "space_group": "R-3m", "property": "relaxed structure and formation energy", "method": {"name": "r²SCAN", "program": "our DFT code", "known_error": "On oxides and halides in our tests, it missed measured formation enthalpies by 0.07 eV per atom and volumes by 1% on average. Its competing phases and elements may have used any of our builds. Put on one zero, their energies agreed within 0.13 meV per atom in nine of ten, but about one magnetic run in fifty ended in another state."}, "notes": ["A learned potential took the relaxation's first steps, and DFT finished it. No distortion of lower symmetry was looked for, except any that an order of spins or orbitals brings, so the crystal may be unstable against one.", "The values with spin–orbit coupling rest on a further run, with no atom moved and the spins started along c. All the others leave it out. In our tests on six compounds, our DFT code and VASP differed by 0.01 eV per atom on average in the coupling's effect on the formation energy.", "The hull is built from a list of measured and predicted phases of these elements, in the same method. Most of those were relaxed by a learned potential and then loosely by DFT, which in a few left the potential's cell as it was.", "In our tests the cohesive energies of 22 transition metals missed by 0.4 eV per atom on average, and a compound carries its elements' errors in proportion.", "The states at the Fermi level are averaged over about 0.1 eV.", "A label such as Ba1 counts that element's sites, in the structure's order.", "The formation energy is relative to bcc Ba, fcc Pt, tetragonal In and O₂ molecules.", "Our list of phases has no other structure of this formula, so none was compared.", "Without a U, r²SCAN can turn an insulating oxide or halide with moments into a metal.", "The magnetic orders were compared without spin–orbit coupling, which is strong on Pt, and can change which is lowest.", "r²SCAN can give a metal moments that are too large, or that the real one lacks, and can choose the wrong order."], "caution": "Some of these results are doubtful; see the notes after them.", "values": {"formation_energy_eV_per_atom": -1.907, "energy_above_hull_meV_per_atom": 35, "cohesive_energy_eV_per_atom": 4.83, "band_gap_eV": 0.0, "states_at_fermi_level_per_eV_per_atom": 0.48, "unenhanced_sommerfeld_coefficient_mJ_per_K2_per_mol_of_atoms": 1.14, "density_g_per_cm3": 7.64, "volume_Å3_per_atom": 14.79, "magnetic_order": "ferromagnetic", "kind_of_order_is_decided_in_this_method": true, "net_moment_μB_per_formula_unit": 1.0, "formation_energy_with_spin_orbit_eV_per_atom": -1.927, "band_gap_with_spin_orbit_eV": 0.0, "states_at_fermi_level_with_spin_orbit_per_eV_per_atom": 0.33, "dimensions_of_bonding": 3, "is_polar": false, "nearest_neighbours_Å": {"Pt–O": 1.96, "In–O": 2.08, "Ba–O": 2.9}, "neighbours": {"Ba1 and Ba2": "12 O at 2.90 to 3.19 Å", "Pt1": "6 O at 1.96 Å [PtO₆ octahedron]", "Pt2": "6 O at 2.01 Å [PtO₆ octahedron, angles 87 to 93°]", "In": "6 O (3 at 2.08 and 3 at 2.20 Å) [InO₆ octahedron, angles 77 to 96°]", "O1 and O2": "1 Pt at 1.96 to 2.01 Å, 1 In at 2.08 to 2.20 Å (Pt–O–In 82 to 175°) and 4 Ba at 2.90 to 3.19 Å"}, "shortest_distances_of_other_pairs_Å": {"Pt–In": 2.75, "Ba–In": 3.48, "Ba–Pt": 3.55, "Ba–Ba": 3.99}, "lowest_mixture_of_other_formulas": [{"formula": "BaPtO3", "space_group": "P6_3cm", "share_of_atoms": 0.5, "formation_energy_eV_per_atom": -1.738, "structure_is_by_analogy": true}, {"formula": "BaIn2O4", "space_group": "P2_1/m", "share_of_atoms": 0.35, "formation_energy_eV_per_atom": -2.17, "structure_is_from": "OQMD"}, {"formula": "BaO2", "space_group": "I4/mmm", "share_of_atoms": 0.15, "formation_energy_eV_per_atom": -2.087, "structure_is_from": "the Materials Project"}], "energy_above_that_mixture_meV_per_atom": 35}, "structure": {"cell": {"a": 5.875, "c": 29.692}, "sites": [["Ba", "6c", 0, 0, 0.1313], ["Ba", "6c", 0, 0, 0.2854], ["Pt", "3a", 0, 0, 0], ["Pt", "3b", 0, 0, 0.5], ["In", "6c", 0, 0, 0.4074], ["O", "18h", 0.156, 0.844, 0.4587], ["O", "18h", 0.1573, 0.8427, 0.0384]], "relaxed_in": "r²SCAN", "before_relaxation": {"source": "a calculated one from the Alexandria database", "space_group": "R-3m", "cell": {"a": 5.952, "c": 30.179}, "sites": [["Ba", "6c", 0, 0, 0.1311], ["Ba", "6c", 0, 0, 0.2861], ["Pt", "3a", 0, 0, 0], ["Pt", "3b", 0, 0, 0.5], ["In", "6c", 0, 0, 0.4077], ["O", "18h", 0.156, 0.844, 0.4587], ["O", "18h", 0.1573, 0.8427, 0.0385]]}}, "notes_on_the_results": {"notes": ["Through its 12 O, Ba1 shares faces with 7 Ba, 4 Pt and 3 In, and corners with 9 Ba and 3 In. Through its 12 O, Ba2 shares faces with 7 Ba, 3 Pt and 4 In, and corners with 9 Ba and 3 Pt. Through its 6 O, Pt1 shares faces with 8 Ba, and corners with 6 In. Through its 6 O, Pt2 shares faces with 6 Ba and 2 In, and corners with 6 Ba. Through its 6 O, In shares faces with 7 Ba and 1 Pt, and corners with 3 Ba and 3 Pt.", "The Pt ions lie on a symmetry axis and, by a rough count from the net moment, may have their d level partly filled. Uniform strains that split it led to no clearly lower state, but no run started from a Jahn–Teller distortion that alternates from ion to ion. So r²SCAN could have missed a gap that needs such a distortion, or an order of the orbitals or charges.", "Spin–orbit coupling takes its largest spin moment from 0.39 to 0.26 μB."]}, "run_times": {"relaxation_and_ground_state": ["The learned potential PET-MAD, first guess at the structure, which DFT may not use (20 atoms): 14 s on 4 vCPUs (AMD EPYC).", "Our DFT code, r²SCAN single point, 3 runs (20 atoms): from 16 s (108 k-points, light settings) to 18 s (32 k-points, spin-polarised) on 4 vCPUs (AMD EPYC), summing to 50 s.", "Our DFT code, r²SCAN single point, 12 runs (spin-polarised): from 9 s (20 atoms, 108 k-points, light settings) to 69 s (80 atoms, 32 k-points, light settings) on 16 vCPUs (AMD EPYC), summing to 4.9 min.", "Our DFT code, r²SCAN relaxation, 4 runs (spin-polarised): from 22 s (20 atoms, 196 k-points, 5 steps) to 80 s (40 atoms, 100 k-points, 7 steps) on 16 vCPUs (AMD EPYC), summing to 3.9 min.", "Our DFT code, r²SCAN single point with band energies, 2 runs (20 atoms, 338 k-points, spin-polarised): 22 s (bands at 10 k-points) and 31 s (bands at 98 k-points) on 16 vCPUs (AMD EPYC).", "Our DFT code, r²SCAN single point with density of states (20 atoms, 64 k-points, 512-point k-mesh for the density of states, spin-polarised): 19 s on 16 vCPUs (AMD EPYC).", "Our DFT code, r²SCAN+SOC single point with density of states (20 atoms, 64 k-points, 512-point k-mesh for the density of states): 3.8 min on 16 vCPUs (AMD EPYC).", "Together these used 3.7 vCPU-hours."]}}